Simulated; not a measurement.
{"formula": "NaNH2", "space_group": "Fddd", "property": "Raman spectrum", "method": {"name": "harmonic modes at Γ, from force constants, Born charges and Raman tensors by perturbation theory in r²SCAN, with Placzek's formula for a powder's areas at 532 nm and 300 K, off resonance", "program": "The DFT code, with our own scripts for the modes, their symmetries and their areas", "known_error": "In our tests on 40 insulators, half of 110 measured Raman lines were met within 1.4%, and nine in ten within 7%; the line of largest area was the one that is measured strongest in 8 of 10 crystals (whose spectra we took from memory), and no efficiency was set against a measured one."}, "notes": ["Strongest means of largest area. Widths aren't calculated, and a narrow line may stand taller.", "Only a few kinds of bond are examined in naming a mode's motion, so it may also stretch others.", "Wavevectors q are in the reciprocal axes of the conventional cell.", "The remaining notes are on the crystal's structure and ground state.", "The gap in r²SCAN is typically 20 to 30% too narrow, by our tests."], "caution": "Some of these results are doubtful; see the notes after them.", "structure": {"origin_choice": 2, "cell": {"a": 7.843, "b": 9.01, "c": 10.192}, "sites": [["Na", "16g", 0.125, 0.125, 0.272], ["N", "16e", 0.366, 0.125, 0.125], ["H", "32h", 0.051, 0.3399, 0.804]], "relaxed_in": "r²SCAN", "starting_structure": "a measured one, of the deuterated compound, from the Crystallography Open Database"}, "values": {"lines_allowed_by_symmetry": 24, "strongest_line_cm-1": 443, "strongest_line_percent_of_area": 26, "strongest_line_efficiency_1e-9_per_cm_per_sr": 280, "total_efficiency_1e-9_per_cm_per_sr": 1100, "lines": [{"frequency_cm-1": 20, "symmetry": "B2g", "area_percent_of_strongest": null, "kinetic_energy_and_motion": "H 46%, Na 33%, N 21%"}, {"frequency_cm-1": 124, "symmetry": "B1g", "area_percent_of_strongest": 18, "kinetic_energy_and_motion": "Na 43%, H 36%, N 21%"}, {"frequency_cm-1": 126, "symmetry": "B3g", "area_percent_of_strongest": 1, "kinetic_energy_and_motion": "Na 69%, N 27%"}, {"frequency_cm-1": 165, "symmetry": "B1g", "area_percent_of_strongest": 8, "kinetic_energy_and_motion": "Na 49%, H 44%"}, {"frequency_cm-1": 183, "symmetry": "Ag", "area_percent_of_strongest": 3, "kinetic_energy_and_motion": "Na 87%"}, {"frequency_cm-1": 183, "symmetry": "B2g", "area_percent_of_strongest": 5, "kinetic_energy_and_motion": "Na 56%, H 30%"}, {"frequency_cm-1": 216, "symmetry": "B3g", "area_percent_of_strongest": "<1", "kinetic_energy_and_motion": "Na 64%, N 31%"}, {"frequency_cm-1": 218, "symmetry": "B2g", "area_percent_of_strongest": "<1", "kinetic_energy_and_motion": "N 55%, Na 38%"}, {"frequency_cm-1": 232, "symmetry": "B1g", "area_percent_of_strongest": 6, "kinetic_energy_and_motion": "N 79%; shifts NH₂ groups"}, {"frequency_cm-1": 243, "symmetry": "B2g", "area_percent_of_strongest": 2, "kinetic_energy_and_motion": "N 46%, H 29%, Na 25%"}, {"frequency_cm-1": 256, "symmetry": "Ag", "area_percent_of_strongest": 7, "kinetic_energy_and_motion": "N 77%; shifts NH₂ groups"}, {"frequency_cm-1": 274, "symmetry": "B3g", "area_percent_of_strongest": "<1", "kinetic_energy_and_motion": "Na 66%, N 29%"}, {"frequency_cm-1": 302, "symmetry": "B2g", "area_percent_of_strongest": 2, "kinetic_energy_and_motion": "N 54%, Na 45%"}, {"frequency_cm-1": 322, "symmetry": "B1g", "area_percent_of_strongest": "<1", "kinetic_energy_and_motion": "N 77%, H 23%; shifts NH₂ groups"}, {"frequency_cm-1": 443, "symmetry": "Ag", "area_percent_of_strongest": 100, "kinetic_energy_and_motion": "H 99%; turns NH₂ groups"}, {"frequency_cm-1": 511, "symmetry": "B3g", "area_percent_of_strongest": 38, "kinetic_energy_and_motion": "H 98%; turns NH₂ groups"}, {"frequency_cm-1": 534, "symmetry": "B1g", "area_percent_of_strongest": 74, "kinetic_energy_and_motion": "H 91%; turns NH₂ groups"}, {"frequency_cm-1": 555, "symmetry": "B2g", "area_percent_of_strongest": 6, "kinetic_energy_and_motion": "H 94%; turns NH₂ groups"}, {"frequency_cm-1": 1522, "symmetry": "B3g", "area_percent_of_strongest": "<1", "kinetic_energy_and_motion": "H 92%; bends NH₂ groups"}, {"frequency_cm-1": 1533, "symmetry": "Ag", "area_percent_of_strongest": 5, "kinetic_energy_and_motion": "H 92%; bends NH₂ groups"}, {"frequency_cm-1": 3381, "symmetry": "B3g", "area_percent_of_strongest": 10, "kinetic_energy_and_motion": "H 95%; stretches N–H symmetrically"}, {"frequency_cm-1": 3384, "symmetry": "Ag", "area_percent_of_strongest": 69, "kinetic_energy_and_motion": "H 96%; stretches N–H symmetrically"}, {"frequency_cm-1": 3455, "symmetry": "B2g", "area_percent_of_strongest": 21, "kinetic_energy_and_motion": "H 92%; stretches N–H antisymmetrically"}, {"frequency_cm-1": 3457, "symmetry": "B1g", "area_percent_of_strongest": 6, "kinetic_energy_and_motion": "H 92%; stretches N–H antisymmetrically"}], "optical_modes_by_where_symmetry_allows_them": {"Raman": "5Ag + 6B1g + 7B2g + 6B3g", "infrared": "5B1u + 6B2u + 5B3u", "neither Raman nor infrared": "5Au"}, "mean_electronic_permittivity": 2.4}, "ground_state": {"method": "r²SCAN", "program": "dft", "energy_above_hull_meV_per_atom": 0, "magnetic_order": "none"}, "notes_on_the_results": {"notes": ["In frozen waves, with the same functional and other k-points, the mode nearest to the one at 20 cm⁻¹ lies at 4, so that frequency is doubtful.", "Its lines under 50 cm⁻¹ aren't counted among the strongest, in the shares or in the efficiencies. They lie close to the laser's own line, and their areas go nearly as the inverse square of an unsure frequency. As calculated, and in percent of the strongest line above 50 cm⁻¹, the area is 578 at 20 cm⁻¹.", "The line at 534 cm⁻¹ is 74% as strong as the strongest, so the calculation's error could make them change places.", "With a least direct gap of only 2.41 eV in r²SCAN, the Raman strengths are rough, and in our test a gap of 1.2 eV gave ZnO the wrong strongest line. They grow fast as a gap narrows, so any error in the gap shows in them, and a laser of 2.33 eV that is near the real gap, or above it, gives other strengths, by resonance.", "Its harmonic spectrum, by frozen waves, leaves it unsettled whether any mode is imaginary. The lowest came out at 24i cm⁻¹ at q = (0, 0, 1/3)."]}, "run_times": {"this_property": ["r²SCAN DFPT Γ-point phonons, permittivity and Born charges with their ground state (16 atoms, 105 k-points, further k-points of its own for the field's response): 24 s on 16 vCPUs (Intel Xeon).", "r²SCAN DFPT Raman tensors and χ⁽²⁾ with their ground state (16 atoms, 4×4×4 k-mesh, 5×5×5 k-mesh for the density and further k-points of its own for the field's response): 74 s on 16 vCPUs (Intel Xeon).", "Together these used 26 vCPU-minutes."]}}